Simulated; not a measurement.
{"formula": "RbAc(SO4)2", "space_group": "P-1", "property": "spin–orbit splittings at the band edges", "method": {"name": "r²SCAN with spin–orbit coupling", "program": "dft", "known_error": "In our tests on 11 semiconductors with no atom heavier than tellurium, r²SCAN's split-off energies were typically 5% under the measured ones (in Carrier and Wei, arXiv:cond-mat/0403409), while its gaps are usually too narrow, and its spin splittings have had only one test against measurement (Sakano et al., arXiv:1205.3005)."}, "notes": ["The bands, and so the gap, were made self-consistent with spin–orbit coupling, with no atom moved.", "The crystal has an inversion, which with time reversal keeps every level twofold, so no band's spins are split.", "Coordinates of k are in the reciprocal axes of the conventional cell.", "The remaining notes are on the crystal's structure and ground state.", "The gap in r²SCAN is typically 20 to 30% too narrow, by our tests."], "caution": "The crystal's structure or ground state is in some doubt; see the notes after the results.", "values": {"r²SCAN_gap_without_the_coupling_eV": 6.65, "r²SCAN_gap_with_the_coupling_eV": 6.65, "valence_top_at": "near k = (0.06, −0.29, 0.04)", "conduction_bottom_at": "Γ", "valence_spin_splitting_meV": 0, "valence_spin_splitting_coefficient_α_eV_Å": 0, "conduction_spin_splitting_meV": 0, "conduction_spin_splitting_coefficient_α_eV_Å": 0}, "structure": {"cell": {"a": 5.526, "b": 7.245, "c": 8.807, "alpha": 85.88, "beta": 88.34, "gamma": 89.47}, "sites": [["Rb", "2i", 0.248, 0.1546, 0.3175], ["Ac", "2i", 0.1961, 0.3256, 0.802], ["S", "2i", 0.2616, 0.6751, 0.4282], ["S", "2i", 0.2694, 0.8069, 0.9521], ["O", "2i", 0.0447, 0.7985, 0.4183], ["O", "2i", 0.1013, 0.6557, 0.9163], ["O", "2i", 0.1744, 0.8802, 0.0942], ["O", "2i", 0.2435, 0.5469, 0.3047], ["O", "2i", 0.2647, 0.5776, 0.5804], ["O", "2i", 0.2803, 0.952, 0.8267], ["O", "2i", 0.4843, 0.7863, 0.4009], ["O", "2i", 0.4859, 0.2751, 0.0254]], "relaxed_in": "r²SCAN", "starting_structure": "a guess, made by putting other elements into another crystal's structure, and relaxing or resizing it with learned potentials"}, "ground_state": {"method": "r²SCAN", "program": "dft", "energy_above_hull_meV_per_atom": 0, "magnetic_order": "none"}, "notes_on_the_results": {"notes": ["Without the coupling, neither edge is a threefold level that lies clear of the other bands, so no split-off energy is given.", "The remaining notes are on the crystal's structure and ground state.", "Learned potentials relaxed some other structures of this formula and put them higher, and DFT didn't calculate them, so one may still be lower."]}, "run_times": {"this_property": ["r²SCAN+SOC single point with band energies (24 atoms, 36 k-points, with a search for the band edges over many further k-points): 19 min on 16 vCPUs (AMD EPYC)."]}}